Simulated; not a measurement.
{"formula": "InSiSe3", "space_group": "C2/m", "property": "surface energy and band edges", "of": {"face": "(2 0 -1)", "termination": "Se, with Se at 0.81 Å and In at 0.92 Å beneath it as cut"}, "method": {"name": "r²SCAN+rVV10 on a slab, with HSE06 for the band edges that are marked so", "program": "dft", "known_error": "In our tests on ten faces, ionisation energies were on average 0.4 eV off in HSE06 and 0.8 in r²SCAN, and up to 1.1 and 1.7 too low (MgO), and seven faces' affinities 0.3 and 0.4 eV off on average, and up to 0.9 and 1.2; the surface energy is untested."}, "notes": ["Layers, chains or molecules can stay where the learned potential left them, with forces under the limit, so the outer atoms' moves are unsure.", "The cut breaks 4.4 In–Se (2.94 Å) bonds per nm², for the two new faces together.", "The slab is bare and stoichiometric. A learned potential (PET-OMat) chose its cut and starting positions, from which r²SCAN+rVV10 relaxed it, with its middle held. A reconstruction may have been missed."], "caution": "The crystal's structure or ground state is in some doubt; see the notes after the results.", "structure": {"cell": {"a": 13.063, "b": 3.724, "c": 10.424, "beta": 91.78}, "sites": [["In", "4i", 0.0912, 0, 0.4362], ["Si", "4i", 0.403, 0, 0.2054], ["Se", "4i", 0.1432, 0, 0.9197], ["Se", "4i", 0.3118, 0, 0.3888], ["Se", "4i", 0.4239, 0, 0.7574]], "relaxed_in": "r²SCAN+rVV10", "starting_structure": "a calculated one from the Alexandria database", "slab": {"atoms": 40, "thickness_A": 22.4, "surface_cell": {"a": 3.72, "b": 12.27, "gamma": 81.3}}}, "values": {"surface_energy_J_per_m2": 0.17, "ionisation_energy_eV": 5.36, "electron_affinity_eV": 4.44, "ionisation_energy_hse06_eV": 5.51, "electron_affinity_hse06_eV": 4.25, "gap_at_face_eV": 0.92, "tensile_surface_stress_averaged_over_directions_N_per_m": -0.1, "outer_atoms_move_out_from_slab_middle_A": {"Se": -0.16}}, "ground_state": {"method": "r²SCAN+rVV10", "program": "dft", "energy_above_hull_meV_per_atom": 112, "magnetic_order": "none"}, "notes_on_the_results": {"notes": ["The remaining notes are on the crystal's structure and ground state.", "The crystal lies 112 meV per atom above another structure of this formula, one built by analogy with a form of InSiTe₃, in space group P-31m.", "At its size, the gap in r²SCAN+rVV10 is typically 20 to 40% too narrow, by our tests, and can be under half the real one."]}, "run_times": {"this_property": ["The learned potential PET-OMat, first guess at the structure, which DFT may not use (10 atoms): 9 s on 4 vCPUs (AMD EPYC).", "The learned potential PET-OMat, screening and relaxations of candidate slabs, 3 runs (at most 128 atoms): from 40 s (1 face) to 5.1 min (15 faces) on 16 vCPUs (AMD EPYC), summing to 6.5 min.", "r²SCAN+rVV10 relaxation in a fixed cell, 5 runs (cell with vacuum): from 16 s (20 atoms, 15 k-points, 4 steps) to 46 s (40 atoms, 10 k-points, 9 steps) on 16 vCPUs (AMD EPYC), summing to 2.3 min.", "r²SCAN+rVV10 single point, 3 runs (cell with vacuum): from 16 s (30 atoms, 18 k-points) to 26 s (40 atoms, 12 k-points) on 16 vCPUs (AMD EPYC), summing to 63 s.", "r²SCAN+rVV10 single point, 7 runs: from 14 s (10 atoms, 60 k-points) to 37 s (20 atoms, 12 k-points, cell with vacuum) on 4 vCPUs (AMD EPYC), summing to 2.6 min.", "r²SCAN+rVV10 single point with band energies, 2 runs (cell with vacuum): 33 s (30 atoms, 18 k-points, bands at 32 k-points) and 66 s (40 atoms, 12 k-points, bands at 24 k-points) on 16 vCPUs (AMD EPYC).", "r²SCAN+rVV10 single point with band energies, 2 runs (10 atoms, bands at 1 k-point): 10 s (36 k-points) and 15 s (80 k-points) on 4 vCPUs (AMD EPYC).", "HSE06 single point with band energies (10 atoms, 80 k-points, bands at 4 k-points): 42 s on 16 vCPUs (AMD EPYC).", "HSE06 single point, 2 runs (cell with vacuum): 35 s (20 atoms, 8 k-points) and 38 s (30 atoms, 4 k-points) on 16 vCPUs (AMD EPYC).", "Together these used 3.8 vCPU-hours.", "These runs were for 3 cuts of its faces together."]}}